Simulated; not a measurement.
{"formula": "PbClF", "space_group": "P4/nmm", "property": "infrared spectrum", "method": {"name": "r²SCAN, from the harmonic vibrations at Γ and the Born charges", "program": "dft", "known_error": "In our tests of r²SCAN on 200 measured infrared and Raman lines of 41 crystals, half of the frequencies were within 1.6% and nine in ten within 7%, soft ones worst, but no intensity was compared with a measurement."}, "notes": ["By symmetry, the optical modes are 2A1g + B1g + 3Eg, seen in Raman spectra alone; and 2A2u + 2Eu, seen in infrared spectra alone.", "The lines are at their harmonic, transverse frequencies. Stability away from Γ wasn't calculated. Intensities are areas, averaged over directions and for a mole of the formula as it's written. A relative one has the largest as 100, and is null where symmetry forbids the line. Brackets give the direction of the field that is absorbed. Only the main shares of the kinetic energy are given.", "The values leave out spin–orbit coupling.", "The remaining notes are on the crystal's structure and ground state.", "Without spin–orbit coupling, the gap in r²SCAN of a halide of Tl or Pb is typically about 10% too narrow.", "With spin–orbit coupling a gap in r²SCAN is usually too narrow, so it needn't be nearer the real one than the gap without."], "values": {"infrared_active_lines": 4, "strongest_line_cm-1": 68, "its_intensity_km_per_mol": 542, "total_intensity_km_per_mol": 962, "highest_polar_longitudinal_frequency_cm-1": 352, "lines": [{"frequency_cm-1": 43, "symmetry": "Eg", "relative_intensity": null, "raman_active": true, "kinetic_energy": "Pb 100%"}, {"frequency_cm-1": 68, "symmetry": "Eu (⊥ c)", "relative_intensity": 100, "raman_active": false, "kinetic_energy": "Cl 68%, Pb 20%"}, {"frequency_cm-1": 84, "symmetry": "A2u (∥ c)", "relative_intensity": 32, "raman_active": false, "kinetic_energy": "Cl 73%, Pb 19%"}, {"frequency_cm-1": 106, "symmetry": "A1g", "relative_intensity": null, "raman_active": true, "kinetic_energy": "Pb 92%"}, {"frequency_cm-1": 131, "symmetry": "Eg", "relative_intensity": null, "raman_active": true, "kinetic_energy": "Cl 99%"}, {"frequency_cm-1": 163, "symmetry": "A1g", "relative_intensity": null, "raman_active": true, "kinetic_energy": "Cl 92%"}, {"frequency_cm-1": 172, "symmetry": "Eu (⊥ c)", "relative_intensity": 22, "raman_active": false, "kinetic_energy": "F 81%, Cl 18%"}, {"frequency_cm-1": 227, "symmetry": "B1g", "relative_intensity": null, "raman_active": true, "kinetic_energy": "F 100%"}, {"frequency_cm-1": 239, "symmetry": "Eg", "relative_intensity": null, "raman_active": true, "kinetic_energy": "F 98%"}, {"frequency_cm-1": 293, "symmetry": "A2u (∥ c)", "relative_intensity": 23, "raman_active": false, "kinetic_energy": "F 85%"}]}, "structure": {"origin_choice": 2, "cell": {"a": 4.108, "c": 7.262}, "sites": [["Pb", "2c", 0.25, 0.25, 0.2043], ["Cl", "2c", 0.25, 0.25, 0.6502], ["F", "2a", 0.75, 0.25, 0]], "relaxed_in": "r²SCAN", "starting_structure": "a measured one from the Crystallography Open Database"}, "ground_state": {"method": "r²SCAN", "program": "dft", "energy_above_hull_meV_per_atom": 0, "magnetic_order": "none"}, "notes_on_the_results": {"notes": ["The Born charges, as means over directions and each element's atoms, are 3.59 for Pb, −1.75 for Cl and −1.83 for F. A line's dipole needn't follow from the mean Born charges, since their principal values run from −1.96 to −1.34 for Cl."]}, "run_times": {"this_property": ["r²SCAN DFPT Γ-point phonons, permittivity and Born charges with their ground state (6 atoms, 72 k-points, further k-points of its own for the field's response): 24 s on 4 vCPUs (AMD EPYC).", "r²SCAN DFPT Γ-point phonons with their ground state (6 atoms, 294 k-points): 18 s on 16 vCPUs (AMD EPYC).", "Together these used 6.4 vCPU-minutes."]}}